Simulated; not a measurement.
{"subject": "A step of wet etching: the Si–O bond of Si(OSiH₃)₂(O⁻)–OSiH₃, attacked in water by HF with H₃O⁺, with 3 further water molecules", "context": "The cluster is a free molecule that stands for one site of SiO₂ in an alkali, with no lattice to hold it. The etchant is met in acidified HF. Clusters and etchants are crossed systematically, so this needn't be a workable etch, and one step's rate isn't a film's etch rate.", "cluster_smiles": "[O-][Si:1](O[SiH3])(O[SiH3])[O:2][SiH3]", "etchant_smiles": "[FH:3].[OH3+]", "numbered_atoms": "1 is the centre, 2 leaves it, and 3 or an atom like it attacks. Protons on N, O, S and halogens are free to move, so the names are of the starting forms.", "total_charge": 0, "method": {"search": "A learned potential (OrbMol-v2), with a correction for the solvent that we fitted to DFT, searched at random for the complexes, intermediates and saddles, with protons passing directly or by way of the other molecules. It kept only paths on which the named etchant breaks the named bond, though a water may bind the centre too, and which leave the cluster's other bonds whole. So an attack by another of the molecules, on another bond or on a capping group may be faster. Most of that search ran on a quicker network that we taught to copy the potential, which then refined the lowest. All structures are closed shells, so no path by way of radicals, or of the solid's own electrons and holes, was searched.", "structures_and_vibrations": "B3LYP-D4 in PySCF, in a C-PCM continuum of water with SMD's radii (but at least 2 Å for metals), then converged the lowest candidates, followed each saddle downhill to both its ends by relaxations in short steps, and gave the vibrations, by differences of its forces. Its basis is def2-SVP on H to F, and def2-TZVP on heavier atoms without the main groups' f functions, with diffuse functions on N, chalcogens and halogens. Every structure, vibration and energy here is from DFT or beyond. ", "energies": "Final energies are single points by PySCF, in the def2-TZVPD basis with density fitting, in SMD's continuum of water at 25 °C, with SMD18's radii for Br and I and at least 2 Å for each metal. Elements past Kr have def2's scalar-relativistic core potentials, and there is no other relativity, no spin–orbit coupling and no counterpoise correction. The second continuum is C-PCM, with 1.2 times the van der Waals radii (1.32 Å for H, and at least 2.4 Å for metals) and no surface tensions. The values in a vacuum are on the same structures. There most ions with two or more negative charges don't bind their last electrons, which only the basis holds in. CCSD(T) is a composite estimate of its basis limit in a vacuum, with ωB97M-V's solvation energy added: Hartree–Fock in quadruple zeta, MP2's correlation extrapolated from triple and quadruple zeta (both by PySCF), and Psi4's DLPNO-CCSD(T) less its local MP2 in triple zeta, with its normal cut-offs, but for a tight one on pairs and looser ones on triples. The bases are jun-cc-pV(n+d)Z for H, B to F and Al to Cl, cc-pwCVnZ for the d block, and aug-cc-pwCVnZ less its highest diffuse shell for the heavier p block, with core potentials from Cu on. The d block's outer cores and the heavier p block's d shells are correlated, and other cores are frozen. On 14 small reactions of ours, the local approximation was 0.014 eV (0.6% of their mean size) from canonical CCSD(T) on average, and at most 0.04 eV (3%), and bound every complex a little too weakly.", "charges_and_bond_orders": "Charges, Wiberg's bond orders (both in intrinsic atomic orbitals) and frontier levels are ωB97M-V's in SMD. Atoms are numbered by their lines in that point's own structure, and angles are in degrees.", "free_energies": "A free energy adds to each method's energy the zero-point and thermal terms of a rigid rotor and harmonic oscillator, with Grimme's free-rotor entropy for soft modes, at 1 mol/L. Each state is the lowest arrangement that was found for it, with no symmetry number or entropy of conformers, so values are for one bond. Changes of conformer and of hydrogen bonds, the moves of protons away from an intermediate's centre or within the reactants' and products' complexes, and a metal's uptake of water are all taken to be fast.", "barriers_and_rates": "The barrier is the largest rise in free energy along the path, from the separate reactants, their complex, or any intermediate that is reached before that rise's top. B3LYP-D4, with estimated thermal terms, judges which minima off the path are so reached. But where such a minimum seemed deep enough to raise the barrier, and its way in lay within about 30 kJ/mol of that top, ωB97M-V at 25 °C settles it for all methods. Every method's barrier is along the path that is lowest by ωB97M-V, which needn't be its own lowest. Rates are Eyring's, with no tunnelling or recrossing. The continuum is that of pure water at 25 °C at every temperature, which is a rough stand-in for a hot or concentrated bath, and its own entropy is counted in the energy. Bringing molecules together costs a gas's entropy here, so a barrier from the separate reactants probably grows too fast with temperature, by roughly 15 kJ/mol in 100 K, and these rates give no reliable activation energy."}, "known_errors": "These calculations missed their check against measurements, in every method. On 31 measured rates of molecules in water, ωB97M-V's barriers are 13 kJ/mol (17%) off on average, which is over a hundredfold in rate. It orders 49 of 53 clearly different pairs of molecules' rates rightly, but its differences are about as far off as the measured ones are large. Against 19 etch rates of Si, Ge and their compounds, each taken as one site's barrier, it's 27 kJ/mol (30%) off, and orders only 16 of 21 clear pairs rightly, so it doesn't predict selectivities. Its 22 activation energies are 30 kJ/mol (51%) too low on average. No molecule tested an oxidation, fluoride's attack on Si, or any bond of Si or Ge but Si–O, and nothing tested HfO₂, ZrO₂, a low-k film or any III–V compound but AlN. For Si–O bonds, ωB97M-V's barriers are 13 kJ/mol (19%) too high on average for four methylsiloxanes with H₃O⁺ and OH⁻, but 30 (30%) too low against six etch rates of silica. In our own tests, three new searches in place of the one, with an earlier and less thorough way of following them up, moved 102 barriers by 4 kJ/mol (6%) on average, 13 of them by over 10, and by at most 26. Converging and vibrating the structures again in a triple-zeta basis on every atom moved 21 smaller cases' barriers by 1.2 kJ/mol (1.4%) on average, and by at most 4. The forces leave out the grid's response. Adding it, on a finer grid, moved 34 structures' free energies by 0.3 kJ/mol on average (0.4% of a typical barrier), and by at most 3.", "separate_reactants": {"about": "The zero of every level is the cluster alone at 1 mol/L, and the etchant together with its waters at 1 mol/L, each in the continuum. That leaves out the coming together of HF and H₃O⁺ from a dilute bath, whose free energy is +21 kJ/mol by ωB97M-V at 1 mol/L, from three waters round each.", "cluster": {"centre": "Si2", "centre's_charge": 1.85, "centre's_neighbours": [{"atoms": "Si2–O7", "group": "O(Si), which leaves", "length_ang": 1.66, "bond_order": 0.65, "charge": -1.03, "hydrogen_bonds_accepted": 0}, {"atoms": "Si2–O1", "group": "O", "length_ang": 1.563, "bond_order": 1.13, "charge": -1.21, "hydrogen_bonds_accepted": 0, "angle_from_the_leaving_atom": 115}, {"atoms": "Si2–O3", "group": "O(Si)", "length_ang": 1.662, "bond_order": 0.65, "charge": -1.03, "hydrogen_bonds_accepted": 0, "angle_from_the_leaving_atom": 105}, {"atoms": "Si2–O5", "group": "O(Si)", "length_ang": 1.666, "bond_order": 0.63, "charge": -1.03, "hydrogen_bonds_accepted": 0, "angle_from_the_leaving_atom": 103}], "highest_filled_eV": -9.798, "lowest_empty_eV": 0.889}, "etchant_with_its_waters": {"molecules": "HF + H₃O⁺ + 3 H₂O", "highest_filled_eV": -12.274, "imaginary_modes_counted_as_real_per_cm": ["30i"]}}, "mechanism": "associative: the centre takes a new group, and the bond breaks afterwards", "lowest_path_found": [{"point": "the reactants' complex", "molecules": "Si₄H₁₀O₄ + HF + 4 H₂O", "free_energy_at_25_C_kJ_per_mol": {"ωB97M-V": -71.9, "PBE0-D3(BJ)": -74.5, "r²SCAN-D4": -69.6, "LC-ωPBE-D3(BJ)": -73.5, "ωB97M-V in C-PCM": -102.5}, "energy_without_thermal_terms_by_ωB97M-V_kJ_per_mol": -129.8, "centre": "Si2", "centre's_charge": 1.94, "centre's_neighbours": [{"atoms": "Si2–O7", "group": "O(Si), which leaves", "length_ang": 1.638, "bond_order": 0.7, "charge": -1.01, "hydrogen_bonds_accepted": 1}, {"atoms": "Si2–O1", "group": "OH", "length_ang": 1.625, "bond_order": 0.77, "charge": -0.91, "hydrogen_bonds_accepted": 1, "angle_from_the_leaving_atom": 111}, {"atoms": "Si2–O3", "group": "O(Si)", "length_ang": 1.611, "bond_order": 0.74, "charge": -1.01, "hydrogen_bonds_accepted": 0, "angle_from_the_leaving_atom": 108}, {"atoms": "Si2–O5", "group": "O(Si)", "length_ang": 1.622, "bond_order": 0.73, "charge": -1.01, "hydrogen_bonds_accepted": 0, "angle_from_the_leaving_atom": 108}], "imaginary_modes_counted_as_real_per_cm": ["13i"]}, {"point": "saddle 1", "what": "Between the two ends of its descents, Si2–F9 forms and H29 moves from F9 to O12.", "unstable_mode_per_cm": "151i", "that_mode_mostly_changes": ["Si2–F9", "F9–H29"], "free_energy_at_25_C_kJ_per_mol": {"ωB97M-V": -35.1, "PBE0-D3(BJ)": -26.4, "r²SCAN-D4": -31.4, "LC-ωPBE-D3(BJ)": -28.6, "ωB97M-V in C-PCM": -58.4}, "energy_without_thermal_terms_by_ωB97M-V_kJ_per_mol": -113.0, "centre": "Si2", "centre's_charge": 1.91, "centre's_neighbours": [{"atoms": "Si2–O7", "group": "O(Si), which leaves", "length_ang": 1.633, "bond_order": 0.72, "charge": -1.0, "hydrogen_bonds_accepted": 0}, {"atoms": "Si2–O1", "group": "OH", "length_ang": 1.672, "bond_order": 0.68, "charge": -0.85, "hydrogen_bonds_accepted": 2, "angle_from_the_leaving_atom": 117}, {"atoms": "Si2–O3", "group": "O(Si)", "length_ang": 1.668, "bond_order": 0.66, "charge": -1.03, "hydrogen_bonds_accepted": 0, "angle_from_the_leaving_atom": 100}, {"atoms": "Si2–O5", "group": "O(Si)", "length_ang": 1.631, "bond_order": 0.73, "charge": -1.01, "hydrogen_bonds_accepted": 0, "angle_from_the_leaving_atom": 118}, {"atoms": "Si2–F9", "group": "F", "length_ang": 2.215, "bond_order": 0.2, "charge": -0.61, "hydrogen_bonds_accepted": 1, "angle_from_the_leaving_atom": 81}], "other_changing_bonds": [{"atoms": "F9–H29", "length_ang": 1.349, "bond_order": 0.24}, {"atoms": "O12–H29", "length_ang": 1.063, "bond_order": 0.59}]}, {"point": "intermediate 1", "what": "an adduct", "molecules": "Si₄H₁₀O₄F⁻ + H₃O⁺ + 3 H₂O", "free_energy_at_25_C_kJ_per_mol": {"ωB97M-V": -50.6, "PBE0-D3(BJ)": -44.3, "r²SCAN-D4": -48.5, "LC-ωPBE-D3(BJ)": -46.7, "ωB97M-V in C-PCM": -76.7}, "energy_without_thermal_terms_by_ωB97M-V_kJ_per_mol": -130.2, "centre": "Si2", "centre's_charge": 1.89, "centre's_neighbours": [{"atoms": "Si2–O7", "group": "O(Si), which leaves", "length_ang": 1.764, "bond_order": 0.52, "charge": -0.98, "hydrogen_bonds_accepted": 1}, {"atoms": "Si2–O1", "group": "OH", "length_ang": 1.684, "bond_order": 0.69, "charge": -0.87, "hydrogen_bonds_accepted": 1, "angle_from_the_leaving_atom": 90}, {"atoms": "Si2–O3", "group": "O(Si)", "length_ang": 1.678, "bond_order": 0.65, "charge": -1.0, "hydrogen_bonds_accepted": 1, "angle_from_the_leaving_atom": 91}, {"atoms": "Si2–O5", "group": "O(Si)", "length_ang": 1.665, "bond_order": 0.67, "charge": -1.0, "hydrogen_bonds_accepted": 0, "angle_from_the_leaving_atom": 90}, {"atoms": "Si2–F9", "group": "F", "length_ang": 1.755, "bond_order": 0.46, "charge": -0.63, "hydrogen_bonds_accepted": 0, "angle_from_the_leaving_atom": 179}]}, {"point": "saddle 2", "what": "Between the two ends of its descents, H24 moves from O10 to O7.", "unstable_mode_per_cm": "519i", "that_mode_mostly_changes": ["O10–H24", "O7–H24"], "free_energy_at_25_C_kJ_per_mol": {"ωB97M-V": -51.7, "PBE0-D3(BJ)": -44.1, "r²SCAN-D4": -49.1, "LC-ωPBE-D3(BJ)": -47.8, "ωB97M-V in C-PCM": -79.4}, "energy_without_thermal_terms_by_ωB97M-V_kJ_per_mol": -121.3, "note": "By ωB97M-V, with the thermal terms, it lies under a neighbouring minimum, and so is no barrier from that side.", "centre": "Si2", "centre's_charge": 1.9, "centre's_neighbours": [{"atoms": "Si2–O7", "group": "OH(Si), which leaves", "length_ang": 1.854, "bond_order": 0.43, "charge": -0.9, "hydrogen_bonds_accepted": 0}, {"atoms": "Si2–O1", "group": "OH", "length_ang": 1.666, "bond_order": 0.71, "charge": -0.88, "hydrogen_bonds_accepted": 1, "angle_from_the_leaving_atom": 91}, {"atoms": "Si2–O3", "group": "O(Si)", "length_ang": 1.658, "bond_order": 0.68, "charge": -1.02, "hydrogen_bonds_accepted": 0, "angle_from_the_leaving_atom": 89}, {"atoms": "Si2–O5", "group": "O(Si)", "length_ang": 1.66, "bond_order": 0.67, "charge": -1.0, "hydrogen_bonds_accepted": 0, "angle_from_the_leaving_atom": 86}, {"atoms": "Si2–F9", "group": "F", "length_ang": 1.715, "bond_order": 0.49, "charge": -0.63, "hydrogen_bonds_accepted": 0, "angle_from_the_leaving_atom": 178}], "other_changing_bonds": [{"atoms": "O7–H24", "length_ang": 1.187, "bond_order": 0.43}, {"atoms": "O10–H24", "length_ang": 1.228, "bond_order": 0.4}]}, {"point": "intermediate 2", "what": "an adduct", "molecules": "Si₄H₁₁O₄F + 4 H₂O", "free_energy_at_25_C_kJ_per_mol": {"ωB97M-V": -47.7, "PBE0-D3(BJ)": -39.1, "r²SCAN-D4": -41.6, "LC-ωPBE-D3(BJ)": -43.5, "ωB97M-V in C-PCM": -78.2}, "energy_without_thermal_terms_by_ωB97M-V_kJ_per_mol": -123.1, "centre": "Si2", "centre's_charge": 1.91, "centre's_neighbours": [{"atoms": "Si2–O7", "group": "OH(Si), which leaves", "length_ang": 1.867, "bond_order": 0.41, "charge": -0.86, "hydrogen_bonds_accepted": 0}, {"atoms": "Si2–O1", "group": "OH", "length_ang": 1.679, "bond_order": 0.68, "charge": -0.85, "hydrogen_bonds_accepted": 2, "angle_from_the_leaving_atom": 87}, {"atoms": "Si2–O3", "group": "O(Si)", "length_ang": 1.652, "bond_order": 0.68, "charge": -1.0, "hydrogen_bonds_accepted": 0, "angle_from_the_leaving_atom": 86}, {"atoms": "Si2–O5", "group": "O(Si)", "length_ang": 1.647, "bond_order": 0.7, "charge": -1.02, "hydrogen_bonds_accepted": 0, "angle_from_the_leaving_atom": 89}, {"atoms": "Si2–F9", "group": "F", "length_ang": 1.708, "bond_order": 0.51, "charge": -0.62, "hydrogen_bonds_accepted": 0, "angle_from_the_leaving_atom": 177}]}, {"point": "saddle 3", "what": "Between the two ends of its descents, Si2–O7 breaks.", "unstable_mode_per_cm": "121i", "that_mode_mostly_changes": ["Si2–O7"], "free_energy_at_25_C_kJ_per_mol": {"ωB97M-V": -50.1, "PBE0-D3(BJ)": -37.6, "r²SCAN-D4": -39.8, "LC-ωPBE-D3(BJ)": -40.8, "ωB97M-V in C-PCM": -83.3}, "energy_without_thermal_terms_by_ωB97M-V_kJ_per_mol": -121.2, "note": "By ωB97M-V, with the thermal terms, it lies under a neighbouring minimum, and so is no barrier from that side.", "centre": "Si2", "centre's_charge": 1.94, "centre's_neighbours": [{"atoms": "Si2–O7", "group": "OH(Si), which leaves", "length_ang": 2.287, "bond_order": 0.19, "charge": -0.87, "hydrogen_bonds_accepted": 0}, {"atoms": "Si2–O1", "group": "OH", "length_ang": 1.629, "bond_order": 0.77, "charge": -0.89, "hydrogen_bonds_accepted": 1, "angle_from_the_leaving_atom": 85}, {"atoms": "Si2–O3", "group": "O(Si)", "length_ang": 1.626, "bond_order": 0.72, "charge": -1.01, "hydrogen_bonds_accepted": 0, "angle_from_the_leaving_atom": 81}, {"atoms": "Si2–O5", "group": "O(Si)", "length_ang": 1.629, "bond_order": 0.71, "charge": -1.01, "hydrogen_bonds_accepted": 0, "angle_from_the_leaving_atom": 79}, {"atoms": "Si2–F9", "group": "F", "length_ang": 1.655, "bond_order": 0.56, "charge": -0.61, "hydrogen_bonds_accepted": 0, "angle_from_the_leaving_atom": 178}]}, {"point": "the products' complex", "molecules": "Si₃H₇O₃F + SiH₄O + 4 H₂O", "free_energy_at_25_C_kJ_per_mol": {"ωB97M-V": -71.5, "PBE0-D3(BJ)": -70.0, "r²SCAN-D4": -65.2, "LC-ωPBE-D3(BJ)": -70.6, "ωB97M-V in C-PCM": -102.2}, "energy_without_thermal_terms_by_ωB97M-V_kJ_per_mol": -137.4, "centre": "Si2", "centre's_charge": 2.0, "centre's_neighbours": [{"atoms": "Si2–O7", "group": "OH(Si), which leaves", "length_ang": 3.649, "bond_order": 0, "charge": -0.9, "hydrogen_bonds_accepted": 1}, {"atoms": "Si2–O1", "group": "OH", "length_ang": 1.614, "bond_order": 0.78, "charge": -0.91, "hydrogen_bonds_accepted": 1}, {"atoms": "Si2–O3", "group": "O(Si)", "length_ang": 1.603, "bond_order": 0.75, "charge": -1.01, "hydrogen_bonds_accepted": 0}, {"atoms": "Si2–O5", "group": "O(Si)", "length_ang": 1.604, "bond_order": 0.75, "charge": -1.02, "hydrogen_bonds_accepted": 0}, {"atoms": "Si2–F9", "group": "F", "length_ang": 1.614, "bond_order": 0.62, "charge": -0.59, "hydrogen_bonds_accepted": 0}]}], "barrier": {"at_25_C_kJ_per_mol": {"ωB97M-V": 36.8, "PBE0-D3(BJ)": 48.1, "r²SCAN-D4": 38.2, "LC-ωPBE-D3(BJ)": 44.9, "ωB97M-V in C-PCM": 44.0}, "range_over_the_methods_kJ_per_mol": 11.3, "that_range_as_percent_of_ωB97M-V's_barrier": 31, "by_ωB97M-V_it_runs": "from the reactants' complex to saddle 1", "its_parts_by_ωB97M-V_kJ_per_mol": {"energy_in_a_vacuum": 31.3, "the_continuum": -14.6, "zero_point_energy": 9.3, "thermal_enthalpy": -6.5, "minus_T_times_entropy": 17.2}, "the_same_rise_by_the_structures'_B3LYP-D4_kJ_per_mol": 58.8}, "rates": [{"celsius": 25, "barrier_by_ωB97M-V_kJ_per_mol": 36.8, "log10_of_the_rate_per_second_with_1_mol_per_L_of_etchant_with_its_parts_together": {"ωB97M-V": 6.3, "PBE0-D3(BJ)": 4.4, "r²SCAN-D4": 6.1, "LC-ωPBE-D3(BJ)": 4.9, "ωB97M-V in C-PCM": 5.1}}, {"celsius": 80, "barrier_by_ωB97M-V_kJ_per_mol": 39.0, "log10_of_the_rate_per_second_with_1_mol_per_L_of_etchant_with_its_parts_together": {"ωB97M-V": 7.1, "PBE0-D3(BJ)": 5.4, "r²SCAN-D4": 6.9, "LC-ωPBE-D3(BJ)": 5.9, "ωB97M-V in C-PCM": 6.0}}], "net_reaction": {"about": "That bond's reaction with the neutral reagent, between separate molecules in the continuum with no explicit water, each at 1 mol/L but for water, which is pure. Against eight measured equilibria, ωB97M-V's net reactions are 28 kJ/mol (109%) too favourable for the four in which HF replaces a borate's OH, and 6 (47%) off on average for the rest. Against the NBS tables (Wagman et al., J. Phys. Chem. Ref. Data 11, Suppl. 2, 1982), ωB97M-V in SMD hydrates a lone HF 14 kJ/mol (43%) too weakly, and a water 4 kJ/mol (16%) too strongly, which by itself makes the side with HF too high.", "smiles": "F + [O-][Si](O[SiH3])(O[SiH3])O[SiH3] >> O[SiH3] + [O-][Si](F)(O[SiH3])O[SiH3]", "free_energy_at_25_C_kJ_per_mol": {"ωB97M-V": -36.9, "PBE0-D3(BJ)": -34.9, "r²SCAN-D4": -39.2, "LC-ωPBE-D3(BJ)": -33.4, "CCSD(T)": -36.3, "ωB97M-V in C-PCM": -35.6}, "energy_without_thermal_terms_by_ωB97M-V_kJ_per_mol": -31.2}, "other_saddles_or_held_points": {"about": "These are the structures' own B3LYP-D4 energies, with no thermal terms, above the reactants' complex. None is on the paths above.", "list": [{"between": ["intermediate 1", "an adduct"], "is_a_saddle": true, "energy_kJ_per_mol": 30.2, "changing_bonds_ang": ["O–H 1.15", "O–H 1.28"]}, {"between": ["the reactants' complex", "an adduct"], "is_a_saddle": true, "energy_kJ_per_mol": 55.7, "changing_bonds_ang": ["Si–F 2.12", "F–H 1.25", "O–H 1.53", "O–H 1.11", "O–H 1.03"]}, {"between": ["an adduct", "an adduct"], "is_a_saddle": true, "energy_kJ_per_mol": 65.9, "changing_bonds_ang": ["O–H 1.62", "O–H 1.38", "O–H 1.09"]}]}, "starts_in_the_search": 9723, "series": ["Si(OSiH₃)₂R–OSiH₃, in which what changes is the group R on the centre", "Si(OSiH₃)₂(O⁻)–OSiH₃ with each etchant"], "structures_ang": {"the separate cluster": ["O -0.951 -1.653 2.028", "Si -0.443 -0.496 1.109", "O -1.613 0.626 0.743", "Si -1.959 1.651 -0.491", "O 0.141 -0.970 -0.378", "Si 0.017 -2.242 -1.405", "O 0.812 0.387 1.742", "Si 2.235 1.017 1.222", "H -2.246 0.897 -1.738", "H -3.155 2.440 -0.113", "H -0.825 2.576 -0.747", "H 0.744 -1.900 -2.650", "H 0.616 -3.464 -0.810", "H -1.405 -2.522 -1.732", "H 2.035 1.867 0.020", "H 3.200 -0.060 0.885", "H 2.796 1.846 2.315"], "the reactants' complex": ["O 0.300 1.193 1.070", "Si -0.580 -0.163 0.905", "O -1.961 0.196 0.159", "Si -3.060 1.145 -0.616", "O -0.886 -0.830 2.351", "Si -1.971 -1.616 3.316", "O 0.226 -1.265 0.000", "Si 1.268 -2.544 0.213", "F 3.304 0.313 -1.393", "O 1.491 1.156 -2.655", "O -0.271 -0.874 -2.799", "O 2.908 0.948 1.179", "O 0.200 2.917 -1.097", "H -2.766 1.142 -2.069", "H -2.996 2.527 -0.089", "H -4.404 0.574 -0.375", "H -3.290 -0.947 3.232", "H -1.460 -1.565 4.704", "H -2.097 -3.025 2.875", "H 0.525 -3.690 0.786", "H 2.363 -2.150 1.129", "H 1.802 -2.893 -1.120", "H 3.173 0.196 1.732", "H 1.031 1.857 -2.111", "H 0.820 0.429 -2.773", "H 2.467 0.694 -1.970", "H -0.269 -1.085 -1.844", "H -1.178 -0.589 -2.994", "H 1.299 1.104 1.171", "H 3.119 0.675 0.254", "H 0.226 2.420 -0.248", "H 0.666 3.749 -0.923"], "saddle 1": ["O -1.322 -0.271 -0.044", "Si -0.153 -0.493 -1.218", "O -1.144 -0.963 -2.475", "Si -1.366 -0.506 -4.035", "O 0.781 -1.822 -1.072", "Si 2.024 -2.359 -0.126", "O 0.511 0.850 -1.869", "Si 1.639 1.992 -1.487", "F 1.120 0.127 0.484", "O -1.709 2.219 1.155", "O -1.269 -1.778 2.323", "O 0.509 1.556 2.325", "O -0.199 -0.109 4.156", "H -0.097 -0.584 -4.803", "H -1.889 0.882 -4.118", "H -2.355 -1.430 -4.639", "H 3.235 -1.519 -0.255", "H 1.626 -2.503 1.293", "H 2.347 -3.712 -0.649", "H 2.972 1.398 -1.240", "H 1.218 2.828 -0.341", "H 1.732 2.864 -2.685", "H -2.208 -0.494 -0.373", "H -0.903 0.222 4.736", "H -1.617 2.939 0.511", "H -1.655 1.389 0.628", "H -0.661 -2.518 2.172", "H -1.240 -1.254 1.490", "H 0.819 0.914 1.537", "H -0.349 1.956 1.962", "H -0.636 -0.773 3.556", "H 0.237 0.950 3.105"], "intermediate 1": ["O 2.261 -0.294 0.273", "Si 0.983 0.131 -0.738", "O -0.344 -0.891 -0.825", "Si -0.548 -2.325 -1.631", "O 1.018 1.501 -1.684", "Si 1.447 1.867 -3.230", "O 0.241 1.052 0.570", "Si -0.162 2.656 0.540", "F 1.750 -0.774 -2.032", "O -0.250 -0.168 2.750", "O -2.549 -1.229 2.425", "O -2.798 0.072 0.085", "O 1.747 -1.759 2.527", "H 0.503 -3.303 -1.265", "H -0.574 -2.134 -3.100", "H -1.866 -2.847 -1.196", "H 1.130 3.301 -3.433", "H 2.898 1.660 -3.455", "H 0.677 1.061 -4.209", "H -0.784 2.930 1.861", "H -1.152 2.981 -0.513", "H 1.024 3.534 0.397", "H 2.937 -0.811 -0.192", "H -0.081 0.340 1.865", "H -1.167 -0.632 2.672", "H 0.494 -0.868 2.787", "H -3.196 -0.918 3.078", "H -2.787 -0.776 1.571", "H -3.432 -0.277 -0.560", "H -1.913 -0.186 -0.260", "H 2.439 -1.633 3.195", "H 2.052 -1.262 1.727"], "saddle 2": ["O 1.330 -0.547 0.405", "Si 0.489 0.192 -0.828", "O -1.022 -0.376 -1.205", "Si -1.605 -1.534 -2.218", "O 1.078 1.538 -1.600", "Si 1.972 1.852 -2.946", "O -0.299 1.367 0.371", "Si -0.206 3.034 0.301", "F 1.240 -0.859 -1.956", "O -1.411 0.290 2.219", "O -2.106 -2.136 1.462", "O 1.111 0.072 3.158", "O 0.373 -3.098 0.853", "H -1.039 -2.870 -1.913", "H -1.318 -1.197 -3.635", "H -3.075 -1.579 -2.026", "H 2.082 3.326 -3.052", "H 3.331 1.270 -2.835", "H 1.308 1.324 -4.163", "H -0.817 3.566 -0.936", "H 1.184 3.514 0.449", "H -0.999 3.499 1.466", "H 1.243 -0.193 1.315", "H -0.904 0.851 1.252", "H -0.609 0.145 2.781", "H -1.719 -0.631 1.945", "H -1.237 -2.562 1.240", "H -2.478 -2.670 2.181", "H 1.492 0.877 3.543", "H 1.442 -0.656 3.710", "H 0.364 -3.573 0.007", "H 0.805 -2.234 0.653"], "intermediate 2": ["O 0.531 -0.751 1.154", "Si -0.042 0.806 0.896", "O 0.984 2.056 0.562", "Si 1.738 3.270 1.387", "O -1.671 0.990 0.740", "Si -2.949 1.172 1.764", "O 0.052 0.433 -0.931", "Si 1.030 1.249 -2.039", "F -0.047 1.146 2.570", "O 0.678 -2.814 -2.815", "O -1.568 -2.631 0.644", "O -1.371 -1.401 -1.785", "O 2.180 -2.051 -0.666", "H 2.669 2.717 2.400", "H 2.501 4.052 0.388", "H 0.744 4.147 2.051", "H -4.177 1.146 0.935", "H -2.998 0.061 2.746", "H -2.873 2.465 2.486", "H 2.454 1.141 -1.669", "H 0.608 2.657 -2.180", "H 0.789 0.531 -3.312", "H 0.745 -0.942 2.081", "H -0.585 -0.356 -1.307", "H 1.265 -2.614 -2.042", "H 0.563 -3.776 -2.806", "H -0.830 -2.056 0.936", "H -2.315 -2.384 1.211", "H -0.707 -1.983 -2.246", "H -1.606 -1.901 -0.963", "H 1.597 -1.609 -0.006", "H 2.612 -2.770 -0.181"], "saddle 3": ["O 1.438 -0.547 0.369", "Si 0.774 0.052 -0.993", "O -0.733 -0.430 -1.371", "Si -1.517 -1.522 -2.325", "O 1.242 1.519 -1.522", "Si 2.215 2.225 -2.652", "O -0.390 1.424 0.418", "Si 0.001 3.025 0.644", "F 1.625 -0.892 -2.052", "O -1.715 0.046 2.236", "O -2.060 -2.416 1.226", "O 0.958 0.194 2.903", "O 0.546 -3.156 0.831", "H -1.292 -1.198 -3.755", "H -2.961 -1.427 -2.017", "H -1.032 -2.895 -2.052", "H 2.140 3.687 -2.439", "H 3.613 1.763 -2.487", "H 1.738 1.888 -4.015", "H -0.771 3.510 1.816", "H -0.374 3.815 -0.550", "H 1.448 3.180 0.915", "H 1.242 -0.185 1.275", "H -0.970 0.956 1.085", "H -1.916 -0.870 1.894", "H -2.532 0.383 2.634", "H -1.137 -2.744 1.078", "H -2.459 -3.047 1.844", "H 1.278 -0.506 3.492", "H -0.021 0.111 2.907", "H 0.662 -3.662 0.012", "H 0.960 -2.283 0.649"], "the products' complex": ["O -0.273 2.146 -0.218", "Si -0.066 1.201 -1.509", "O -1.219 0.094 -1.625", "Si -2.676 -0.656 -1.512", "O 1.406 0.565 -1.551", "Si 2.610 -0.461 -2.004", "O 0.300 -1.296 1.127", "Si 0.351 -2.751 0.346", "F -0.214 2.131 -2.820", "O 1.693 2.667 1.382", "O -2.511 2.005 1.370", "O -1.935 -0.489 2.272", "O 2.428 0.150 2.018", "H -3.056 -1.144 -2.857", "H -2.559 -1.799 -0.580", "H -3.694 0.298 -1.013", "H 2.995 -1.287 -0.838", "H 2.144 -1.330 -3.109", "H 3.767 0.349 -2.448", "H 1.648 -3.393 0.668", "H 0.264 -2.572 -1.125", "H -0.767 -3.618 0.794", "H -2.212 0.406 1.945", "H 0.509 2.377 0.386", "H 2.041 1.765 1.620", "H 2.427 3.120 0.939", "H -1.747 2.121 0.758", "H 1.675 -0.398 1.682", "H -3.294 2.017 0.798", "H -2.671 -1.081 2.052", "H -0.564 -0.979 1.527", "H 3.202 -0.159 1.523"]}, "run_times": ["search by a learned potential (OrbMol-v2) plus a model of solvation (32 atoms): 894 s on 32 vCPUs (AMD EPYC).", "convergence of saddles, with the descents to their ends, by B3LYP-D4 in C-PCM water, in PySCF, 7 runs (32 atoms): 361 to 1,133 s each on 16 vCPUs (AMD EPYC, Intel Xeon).", "relaxation of the lowest candidates by B3LYP-D4 in C-PCM water, in PySCF, 5 runs (32 atoms): 97 to 1,194 s each on 16 vCPUs (AMD EPYC, Intel Xeon).", "vibrations by B3LYP-D4 in C-PCM water, in PySCF, 7 runs (32 atoms): 723 to 1,337 s each on 32 vCPUs (AMD EPYC).", "def2-TZVPD single points in PySCF, in four functionals in SMD water, and in ωB97M-V also in C-PCM and a vacuum, 9 runs (32 atoms): 675 to 955 s each on 8 vCPUs (AMD EPYC, Intel Xeon).", "search by a learned potential (OrbMol-v2) plus a model of solvation, 3 runs (13 to 17 atoms): 137 to 392 s each on 16 vCPUs (AMD EPYC).", "relaxation of the lowest candidates by B3LYP-D4 in C-PCM water, in PySCF (17 atoms): 194 s on 8 vCPUs (AMD EPYC).", "vibrations by B3LYP-D4 in C-PCM water, in PySCF, 2 runs (13 to 17 atoms): 131 to 347 s each on 16 vCPUs (AMD EPYC).", "relaxation of the lowest candidates by B3LYP-D4 in C-PCM water, in PySCF, 4 runs (2 to 15 atoms): 12 to 177 s each on 4 vCPUs (AMD EPYC, Intel Xeon).", "vibrations by B3LYP-D4 in C-PCM water, in PySCF, 3 runs (2 to 15 atoms): 7 to 311 s each on 4 vCPUs (AMD EPYC).", "search by a learned potential (OrbMol-v2) plus a model of solvation, 2 runs (2 to 6 atoms): 11 to 18 s each on 4 vCPUs (AMD EPYC).", "def2-TZVPD single points in PySCF, in four functionals in SMD water, and in ωB97M-V also in C-PCM and a vacuum, 5 runs (2 to 17 atoms): 11 to 318 s each on 4 vCPUs (AMD EPYC)."]}